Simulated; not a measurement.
{"formula": "La2MgRhO6", "space_group": "P-1", "property": "electric field gradients and quadrupole couplings", "method": {"name": "r²SCAN", "program": "dft", "known_error": "In our tests on 74 crystals, none a known magnet or with a U, 83 quadrupole couplings lay typically 10% from the measured ones, but small ones can be far off, and in four salts with nearly degenerate d orbitals Fe's Mössbauer splittings were mostly 1.6 to 3 times too large."}, "notes": ["The gradients are for atoms at rest. Vzz is the tensor's principal value of largest size. A coupling is the size of eQVzz/h, for the isotope's tabulated quadrupole moment Q (Stone, IAEA, INDC(NDS)-0833, 2021). A site's number counts its element's sites in the structure's order.", "The gradients are those of the magnetic state, whose order, uneven filling of the orbitals or slight distortion can give a site a gradient or an asymmetry that the structure's symmetry forbids. Where it makes a site's atoms differ, the largest is given. An NQR line leaves out the hyperfine field of that order, which would split it.", "The remaining notes are on the crystal's structure and ground state.", "Without a U, r²SCAN can turn an insulating oxide or halide with moments into a metal.", "r²SCAN can give a metal moments that are too large, or that the real one lacks, and can choose the wrong order."], "caution": "Some of these results are doubtful; see the notes after them.", "values": {"sites": {"La": {"Vzz_1e21_V_per_m2": 9.8, "asymmetry": 0.82, "Vzz_axis": "at 89° to its shortest bond (to O)", "isotope": "139La", "quadrupole_coupling_size_MHz": 48.8, "highest_NQR_line_MHz": 9.7}, "Mg": {"Vzz_1e21_V_per_m2": 0.35, "asymmetry": 0.48, "isotope": "25Mg", "quadrupole_coupling_size_MHz": 1.69, "highest_NQR_line_MHz": 0.487}, "Rh": {"Vzz_1e21_V_per_m2": -12.4, "asymmetry": 0.57}, "O1": {"Vzz_1e21_V_per_m2": 6.34, "asymmetry": 0.39, "isotope": "17O", "quadrupole_coupling_size_MHz": 3.93, "highest_NQR_line_MHz": 1.15}, "O2": {"Vzz_1e21_V_per_m2": 7.29, "asymmetry": 0.38, "isotope": "17O", "quadrupole_coupling_size_MHz": 4.51, "highest_NQR_line_MHz": 1.32}, "O3": {"Vzz_1e21_V_per_m2": 7.05, "asymmetry": 0.32, "isotope": "17O", "quadrupole_coupling_size_MHz": 4.36, "highest_NQR_line_MHz": 1.28}}}, "structure": {"cell": {"a": 5.495, "b": 5.516, "c": 5.531, "alpha": 60.91, "beta": 61.45, "gamma": 61.6}, "sites": [["La", "2i", 0.2456, 0.2501, 0.2559], ["Mg", "1a", 0, 0, 0], ["Rh", "1h", 0.5, 0.5, 0.5], ["O", "2i", 0.1866, 0.3204, 0.7232], ["O", "2i", 0.2313, 0.8148, 0.6813], ["O", "2i", 0.3337, 0.7468, 0.1733]], "relaxed_in": "r²SCAN", "starting_structure": "a calculated one from the Alexandria database"}, "ground_state": {"method": "r²SCAN", "program": "dft", "energy_above_hull_meV_per_atom": 9, "magnetic_order": "ferromagnetic"}, "notes_on_the_results": {"notes": ["At Mg, Rh, O1, O2 and O3, a coarser mesh of k-points may change the gradient by up to a quarter, or by 0.04 × 10²¹ V/m² where it is small.", "Where the asymmetry is near 1, Vzz's sign and axis say little.", "The remaining notes are on the crystal's structure and ground state.", "The crystal's relaxation began in space group R-3 with 10 atoms in the primitive cell, and didn't keep that symmetry.", "The crystal lies 9 meV per atom above another structure of this formula, a measured one (COD 1521886) in space group P2_1/c.", "The ground state leaves out spin–orbit coupling, which is strong on Rh, and can change or remove the moments, and with them the order and any gap."]}, "run_times": {"this_property": ["r²SCAN single point with electric field gradients, 2 runs (20 atoms, spin-polarised): 2.0 min (360 k-points) and 4.2 min (768 k-points) on 16 vCPUs (AMD EPYC)."]}}